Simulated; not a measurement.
{"formula": "SrZrF6", "space_group": "Cmme", "property": "point defect", "of": {"defect": "F vacancy", "site": ["F", "16o", 0.1888, 0.1281, 0.7385]}, "method": {"name": "r²SCAN supercell at one k-point, searched from several starting structures in PBEsol, corrected for its size, and set against HSE06's band edges", "program": "VASP 6.6.1, with our DFT code for the band edges and the permittivity, and pydefect 0.10.1 for the correction", "known_error": "Seven anion vacancies' levels were 0.6 eV from measured ones on average; formation energies were 0.5 eV off for Schottky and Frenkel pairs, nearly all in halides, and a like calculation of neutral oxygen vacancies was 0.8 eV off."}, "notes": ["The remaining notes are on the crystal's structure and ground state.", "The gap of a halide in r²SCAN is typically 25 to 35% too narrow, by our tests."], "caution": "Some of these results are doubtful; see the notes after them.", "values": {"host_band_gap_eV": 8.72, "stable_charges": [1, 0, -1], "transition_levels": [{"charges": "+1/0", "above_valence_band_eV": 6.3, "below_conduction_band_eV": 2.42, "kind": "electron localised at the defect"}, {"charges": "0/-1", "above_valence_band_eV": null, "below_conduction_band_eV": null}], "formation_energy_with_fermi_level_at_valence_band_top_eV": {"+1": -5.96, "0": 0.35, "-1": 8.7}, "formation_energy_with_fermi_level_in_mid_gap_eV": -1.6, "growth_for_these_energies": {"favours_the_defect": "most", "chemical_potentials_from_elements_at_0_K_eV": {"F": -5.1}, "in_equilibrium_with": ["elemental Zr", "solid Sr₅Zr₃F₂₂ from the Materials Project"]}, "opposite_growth": {"chemical_potentials_from_elements_at_0_K_eV": {"F": -1.09}, "in_equilibrium_with": ["F₂ gas at 1000 K and 1 bar"], "adds_to_formation_energy_eV": 4.01}, "unpaired_electrons": {"+1": 0, "0": 1, "-1": 0}, "capture_of_a_carrier": {"charge_before": 0, "captures": "hole", "zero_phonon_line_eV": 6.3, "relaxation_energy_eV": 1.6, "mean_phonon_energy_meV": 55, "huang_rhys_factor": 29.1, "classical_barrier_to_nonradiative_capture_eV": 3.46, "emission_peak_if_radiative_eV": 4.7, "emission_width_at_300_K_eV": 0.79}}, "structure": {"cell": {"a": 7.55, "b": 10.946, "c": 5.332}, "sites": [["Sr", "4g", 0, 0.25, 0.4531], ["Zr", "4a", 0.25, 0, 0], ["F", "8m", 0, 0.0764, 0.1543], ["F", "16o", 0.1888, 0.1281, 0.7385]], "relaxed_in": "r²SCAN", "starting_structure": "a calculated one from the Materials Project"}, "ground_state": {"method": "r²SCAN", "program": "our DFT code", "energy_above_hull_meV_per_atom": 0, "magnetic_order": "none"}, "notes_on_the_results": {"notes": ["Charges from +1 to −1 were calculated, in a supercell of 96 atoms whose images lie 10.7 Å apart. There, at one mean-value k-point, away from Γ, VASP relaxed ten defect structures with PBEsol, and then, with r²SCAN, the best at each charge that the defect held. A relaxation stops, often at its first step in the second functional, once it is predicted to gain under 4 meV more in the first or 8 meV in the second, and that gain is counted. One that runs out of steps may have up to 50 meV left. The size correction (after Kumagai and Oba) uses a static permittivity of 8.4 to 14.4 by axis. Of two sites it is on the one that is lowest at a charge of +1, by 0.02 eV in PBEsol. Its other charges were started only there, and on another site its levels may differ.", "Aligned by the mean electrostatic potential, HSE06's valence-band top lies 1.05 eV below r²SCAN's, and its conduction-band bottom 0.50 eV above r²SCAN's, whose gap is 7.17 eV with the supercell's settings. Unless it is said below, a deep level stays put while those edges move, so its depth changes by that edge's shift.", "At the level (+1/0) the electron is localised on a single Zr (one with 7 F neighbours). Its energy is taken from the orbital that it fills, in the distorted cell with that orbital empty, since r²SCAN would spread it out, and moves with the conduction-band bottom from r²SCAN to HSE06. The level (0/−1) isn't settled, since if the localised electron comes out too deep, it comes out too near the conduction band. The crossing (+1/−1) doesn't depend on that, and lies 7.33 eV above the valence-band top.", "At a charge of +1, one F atom nearby moves 1.9 Å, into the empty site (so that the vacancy is then on that atom's site), and then has 1 Zr at 2.02 Å and 1 Sr at 2.56 Å. At a charge of −1, one F atom nearby moves 2.3 Å, into the empty site (so that the vacancy is then on that atom's site), and then has 1 Zr at 2.10 Å and 2 Sr at 2.47 to 2.56 Å. At a charge of 0 the defect has the localised electron. 87% of its orbital is on one Zr. The Zr's 7 bonds to F, of 2.02 to 2.13 Å, lengthen by between 0.04 and 0.15 Å.", "At a charge of 0 the defect can capture a hole from the valence-band top, which frees 6.30 eV. The atoms then move, by 3.0 amu^½ Å in mass-weighted distance, and give 1.60 eV to phonons, so the emission peaks at 4.70 eV. Of that relaxation, 0.54 eV is the correction for the cell's size, mostly for the ions' polarisation beyond it. The motion and its forces are only those within the cell. By the forces that set off that motion, the phonons' mean energy is 55 meV, and so the Huang–Rhys factor is 29. That makes the band 0.70 eV wide at half its height in the cold, and 0.79 eV at 300 K. The two states' parabolas cross 3.5 eV up, which is the classical barrier to capture without light. Any error in HSE06's gap passes into these energies. Stiff modes rule the phonons' mean energy, so the Huang–Rhys factor is a lower bound. The hole is taken from its band's edge, though by this method it first traps itself in this crystal, by 1.87 eV, which would lower the zero-phonon line by as much. In our tests in GaN, this method's emission peaks were 0.15 to 0.9 eV too low.", "By this method an electron also traps itself in the perfect crystal, by 1.41 eV, so no more than the rest of its depth binds it to the defect.", "These numbers aren't settled, and are only for information. Counted from the valence-band top, the runs put the level (0/−1) at 8.36 eV.", "F₂ is taken as no richer than at 1000 K and 1 bar, and all else is at 0 K. With the Fermi level less than 5.96 eV above the valence-band top, or less than 0.02 eV below the conduction-band bottom, its energy is below zero, so it would form until it had pushed the Fermi level back.", "The charge 0 may not be stable, since its electron moves with a band edge that may lie far beyond HSE06's. At a charge of +1 and −1 the vacancy has moved from the site that is named to a neighbouring one, which may be of another kind. Only the nearest neighbours are listed, so longer bonds may be left out. HSE06 often makes so wide a gap too narrow, by a few tenths of an eV or, in the widest, by over 2 eV, so levels may lie further from one edge or both than is given, and one just inside the true gap may be missed. The edges' error also passes into the formation energies of charged states, and of those with a shallow or localised carrier."]}, "run_times": {"this_property": ["Our DFT code, r²SCAN single point (16 atoms, 54 k-points): 13 s on 4 vCPUs (Intel Xeon).", "Our DFT code, HSE06 single point with band energies (16 atoms, 36 k-points, bands at 1 k-point): 53 s on 16 vCPUs (Intel Xeon).", "Our DFT code, r²SCAN single point with band energies (16 atoms, 90 k-points, bands at 4 k-points): 15 s on 4 vCPUs (Intel Xeon).", "Our DFT code, r²SCAN DFPT Γ-point phonons, permittivity and Born charges with their ground state (16 atoms, 54 k-points, further k-points of its own for the field's response): 24 s on 16 vCPUs (AMD EPYC).", "pydefect, finite-size charge corrections, 13 runs: 2 to 3 s each on 4 vCPUs (AMD EPYC), summing to 32 s.", "Its runs, timed or not, include those on the perfect crystal, and any on an element, but not those behind its hull of competing phases."]}}